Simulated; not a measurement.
{"formula": "Na2BaCrO4", "space_group": "I-42m", "property": "Bader charges", "method": {"name": "r²SCAN+U (U = 1 eV on Cr), with Bader's analysis of the density", "program": "our DFT code", "known_error": "In our tests on over 100 crystals, our DFT code's and VASP's mean charges of an element differed by 0.01 e in the median, and by about 0.3 e at most, in perchlorates, where our DFT code's match a calculation with all the electrons."}, "notes": ["A Bader charge is not an oxidation state: in a salt it's usually smaller, and in an alloy it also counts how the atoms share the space.", "Our own script averages the atoms' charges, and gives any maximum of the density on a bond between two like atoms of a non-metal or metalloid to those atoms.", "The remaining notes are on the crystal's structure and ground state.", "In our tests on oxides, the gap in r²SCAN with a U missed measured ones by 0.5 eV on average, and was about as often too wide as too narrow.", "r²SCAN+U can choose the wrong magnetic order, or give one to a crystal that really has none."], "values": {"mean_charges_e": {"Na": 0.86, "Ba": 1.56, "Cr": 1.94, "O": -1.31}, "mean_basin_volumes_Å3": {"Na": 8.5, "Ba": 24.8, "Cr": 8.3, "O": 17.1}}, "structure": {"cell": {"a": 5.805, "c": 7.026}, "sites": [["Na", "4d", 0, 0.5, 0.25], ["Ba", "2a", 0, 0, 0], ["Cr", "2b", 0, 0, 0.5], ["O", "8i", 0.1797, 0.1797, 0.3577]], "relaxed_in": "r²SCAN+U (U = 1 eV on Cr)", "starting_structure": "a calculated one from the Alexandria database"}, "ground_state": {"method": "r²SCAN+U", "program": "our DFT code", "energy_above_hull_meV_per_atom": 19, "magnetic_order": "antiferromagnetic"}, "run_times": {"this_property": ["Our DFT code, r²SCAN+U single point with Bader charges (16 atoms, 192 k-points, spin-polarised): 2.2 min on 4 vCPUs (Intel Xeon)."]}}